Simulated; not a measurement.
{"formula": "BaLuAgSe2S", "space_group": "Cmcm", "property": "effective masses", "method": {"name": "r²SCAN+rVV10 without spin–orbit coupling or phonons, as the bare bands' conductivity masses, averaged over each edge's carriers at 300 K", "program": "The DFT code and BoltzTraP2 26.3.1", "known_error": "In our tests against HSE06 with spin–orbit coupling, r²SCAN's mean masses were 8% off for the electrons of 12 semiconductors and 13% off for the holes of nine, which were mostly too light."}, "notes": ["A carrier's mass is the harmonic mean over directions.", "The distance to the next band is the least at one k-point, among the states within 0.1 eV of the edge.", "Coordinates of k are in the reciprocal axes of the conventional cell.", "The remaining notes are on the crystal's structure and ground state.", "r²SCAN+rVV10 puts Cu's and Ag's filled d levels too high, so such a compound's gap is typically 0.6 to 1.1 eV too narrow, and can close."], "structure": {"cell": {"a": 4.171, "b": 13.891, "c": 10.327}, "sites": [["Ag", "4c", 0, 0.4704, 0.25], ["Ba", "4c", 0, 0.7422, 0.25], ["Lu", "4a", 0, 0, 0], ["Se", "8f", 0, 0.363, 0.0449], ["S", "4c", 0, 0.0722, 0.25]], "relaxed_in": "r²SCAN+rVV10", "starting_structure": "a calculated one from the Open Quantum Materials Database"}, "values": {"electron_mass_mₑ": 0.57, "electron_masses_by_direction_mₑ": {"along a": 0.34, "along b": 0.78, "along c": 0.94}, "electron_density_of_states_mass_mₑ": 0.62, "effective_density_of_conduction_states_at_300_K_per_cm3": 1.2e+19, "conduction_bottom_at": "zone-boundary point k = (0, 1, 0)", "distance_to_the_next_conduction_band_eV": 0.41, "hole_mass_mₑ": 0.64, "hole_masses_by_direction_mₑ": {"along a": 0.34, "along b": 1.0, "along c": 1.2}, "hole_density_of_states_mass_mₑ": 0.69, "effective_density_of_valence_states_at_300_K_per_cm3": 1.4e+19, "valence_top_at": "Γ", "distance_to_the_next_valence_band_eV": 0.07}, "ground_state": {"method": "r²SCAN+rVV10", "program": "dft", "energy_above_hull_meV_per_atom": 3, "magnetic_order": "none"}, "run_times": {"this_property": ["r²SCAN+rVV10 single point with band energies, 6 runs (12 atoms, 48 k-points): from 6 s (bands at 42 k-points) to 23 s (bands at 245 k-points) on 16 vCPUs, summing to 85 s.", "BoltzTraP2, band interpolation and Boltzmann transport (12 atoms, 6 bands, 531 irreducible k-points): 13 s on 4 vCPUs (AMD EPYC).", "Together these used 24 vCPU-minutes."]}}